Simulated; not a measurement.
{"formula": "SrCaAuBi", "space_group": "F-43m", "property": "band gap under pressure", "method": {"name": "r²SCAN+rVV10, from cells of slightly less and more volume with the shape and atoms relaxed, at 0 K", "program": "dft", "known_error": "In our tests of r²SCAN on nine mostly stiff crystals without moments, the gap's dE/d ln V was on average 1.0 eV from the measured one and its dE/dP 7 meV per GPa, though a soft crystal's error per GPa can be many times that."}, "notes": ["The remaining notes are on the crystal's structure and ground state.", "The ground state's two gaps alone don't show whether spin–orbit coupling has inverted the bands.", "Without spin–orbit coupling, the gap in r²SCAN+rVV10 of a compound of Pb, Bi or Po can be far wider than the real one, as it is in PbTe and Bi₂Te₃.", "With spin–orbit coupling a gap in r²SCAN+rVV10 is usually too narrow, unless the bands are inverted, so it needn't be nearer the real one than the gap without."], "caution": "Some of these results are doubtful; see the notes after them.", "structure": {"cell": {"a": 7.726}, "sites": [["Sr", "4a", 0, 0, 0], ["Ca", "4b", 0.5, 0.5, 0.5], ["Au", "4c", 0.25, 0.25, 0.25], ["Bi", "4d", 0.75, 0.75, 0.75]], "relaxed_in": "r²SCAN+rVV10", "starting_structure": "a calculated one from the Alexandria database"}, "values": {"gap_slope_with_pressure_meV_per_GPa": -32.2, "gap_slope_with_log_volume_eV": 1.43, "least_direct_gap_slope_with_log_volume_eV": -0.56, "hydrostatic_bulk_modulus_GPa": 44.4}, "ground_state": {"method": "r²SCAN+rVV10", "program": "dft", "energy_above_hull_meV_per_atom": 54, "band_gap_eV": 0.5, "band_gap_with_spin_orbit_eV": 0.23, "magnetic_order": "none"}, "notes_on_the_results": {"notes": ["With 2% less and more volume (steps of 0.02 in ln V), and the shape and atoms relaxed, the pressure changes by +0.93 and −0.85 GPa, which is a bulk modulus of 44.4 GPa.", "The r²SCAN+rVV10 gap changes by −30 meV when squeezed and by +27 meV when stretched, so dE/d ln V is 1.43 eV and dE/dP is −32.2 meV per GPa.", "The least direct gap changes by +12 meV when squeezed and by −11 meV when stretched, so its dE/d ln V is −0.56 eV and its dE/dP is 12.7 meV per GPa.", "A slope of under 1 eV in the volume is within the method's error, so even its sign is unsure.", "Spin–orbit coupling more than halves the gap in r²SCAN+rVV10, so these values, which leave it out, may be far off."]}, "run_times": {"this_property": ["r²SCAN+rVV10 relaxation in a fixed cell, 3 runs (4 atoms, 7×7×7 k-mesh, 1 step): 8 to 10 s each on 4 vCPUs (AMD EPYC), summing to 27 s.", "r²SCAN+rVV10 single point with band energies, 3 runs (4 atoms, 6×6×6 k-mesh): from 7 s (bands at 23 k-points) to 11 s (bands at 22 k-points) on 4 vCPUs (AMD EPYC), summing to 26 s.", "Together these used 3.5 vCPU-minutes."]}}